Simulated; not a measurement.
{"formula": "Nb6InAl", "space_group": "Pm-3", "property": "Bader charges", "method": {"name": "r²SCAN, with Bader's analysis of the density", "program": "our DFT code", "known_error": "In our tests on over 100 crystals, our DFT code's and VASP's mean charges of an element differed by 0.01 e in the median, and by about 0.3 e at most, in perchlorates, where our DFT code's match a calculation with all the electrons."}, "notes": ["A Bader charge is not an oxidation state: in a salt it's usually smaller, and in an alloy it also counts how the atoms share the space.", "Our own script averages the atoms' charges, and gives any maximum of the density on a bond between two like atoms of a non-metal or metalloid to those atoms.", "Electrons between the atoms, as in an electride, count as an atom's unless the density has a maximum there."], "structure": {"cell": {"a": 5.245}, "sites": [["Nb", "6f", 0.2594, 0, 0.5], ["In", "1a", 0, 0, 0], ["Al", "1b", 0.5, 0.5, 0.5]], "relaxed_in": "r²SCAN", "starting_structure": "a calculated one, made by putting other elements into a structure from the Materials Project or the Crystallography Open Database and relaxing it with the learned potential PET-OMat"}, "values": {"mean_charges_e": {"Nb": 0.15, "In": -0.88, "Al": -0.02}, "mean_basin_volumes_Å3": {"Nb": 18.1, "In": 20.8, "Al": 14.8}}, "ground_state": {"method": "r²SCAN", "program": "our DFT code", "energy_above_hull_meV_per_atom": 36, "magnetic_order": "none"}, "run_times": {"this_property": ["Our DFT code, r²SCAN single point with Bader charges (8 atoms, 686 k-points): 15 s on 4 vCPUs (AMD EPYC)."]}}